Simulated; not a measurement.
{"formula": "Ag2GeS3", "space_group": "Imm2", "property": "effective masses", "method": {"name": "r²SCAN without spin–orbit coupling or phonons, as the bare bands' conductivity masses, averaged over each edge's carriers at 300 K", "program": "The DFT code and BoltzTraP2 26.3.1"}, "notes": ["A carrier's mass is the harmonic mean over directions.", "The distance to the next band is the least at one k-point, among the states within 0.1 eV of the edge.", "Coordinates of k are in the reciprocal axes of the conventional cell.", "The remaining notes are on the crystal's structure and ground state.", "r²SCAN puts Cu's and Ag's filled d levels too high, so such a compound's gap is typically 0.6 to 1.1 eV too narrow, and can close."], "caution": "Some of these results are doubtful; see the notes after them.", "structure": {"cell": {"a": 3.761, "b": 11.754, "c": 6.039}, "sites": [["Ag", "4d", 0, 0.342, 0], ["Ge", "2a", 0, 0, 0.028], ["S", "2b", 0, 0.5, 0.2902], ["S", "4d", 0, 0.1575, 0.2161]], "relaxed_in": "r²SCAN", "starting_structure": "a calculated one from the Alexandria database"}, "values": {"electron_mass_mₑ": 0.15, "electron_masses_by_direction_mₑ": {"along a": 0.086, "along b": 0.23, "along c": 0.25}, "electron_density_of_states_mass_mₑ": 0.15, "effective_density_of_conduction_states_at_300_K_per_cm3": 1.5e+18, "conduction_bottom_at": "Γ", "distance_to_the_next_conduction_band_eV": 2.12, "hole_mass_mₑ": 1.0, "hole_masses_by_direction_mₑ": {"along a": 0.44, "along c": 2.4, "along b": 3.4}, "hole_density_of_states_mass_mₑ": 1.6, "effective_density_of_valence_states_at_300_K_per_cm3": 5.1e+19, "valence_top_at": "zone-boundary point k = (0, 1, 0)", "distance_to_the_next_valence_band_eV": 0.52}, "ground_state": {"method": "r²SCAN", "program": "dft", "energy_above_hull_meV_per_atom": 28, "magnetic_order": "none"}, "notes_on_the_results": {"notes": ["The gap of these bands, 0.15 eV, is well under HSE06's with spin–orbit coupling, 0.79, so a light band's mass is probably too light.", "The remaining notes are on the crystal's structure and ground state.", "The crystal lies 28 meV per atom above another structure of this formula, one from our own calculations in space group Cc.", "Another structure of this formula, one from the Materials Project in space group Cmc2_1, lies 22 meV per atom below the crystal."], "on_the_method": {"known_error": "These bands' gap is far from HSE06's, which our tests don't cover, and a light band's mass can then be off by a factor of two or more."}}, "run_times": {"this_property": ["r²SCAN single point with band energies, 4 runs (6 atoms, 160 k-points): from 14 s (bands at 75 k-points) to 32 s (bands at 247 k-points) on 4 vCPUs (AMD EPYC), summing to 85 s.", "r²SCAN single point with band energies, 2 runs (6 atoms, 160 k-points, bands at 320 k-points): 7 to 12 s each on 16 vCPUs (AMD EPYC).", "BoltzTraP2, band interpolation and Boltzmann transport (6 atoms, 2 bands, 522 irreducible k-points): 23 s on 4 vCPUs (AMD EPYC).", "Together these used 12 vCPU-minutes."]}}